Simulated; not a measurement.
{"formula": "AgSbF6", "space_group": "Ia-3", "property": "thermal expansion", "method": {"name": "harmonic phonons by finite displacements in r²SCAN", "program": "Our DFT code for the forces and phonopy 4.13 for the interpolation, with our own scripts for the force constants and sums", "known_error": "In our tests of r²SCAN, 11 of 136 crystals with a measured structure had an imaginary mode, and in 7 crystals whose lowest mode was at 20i to 73i cm⁻¹, VASP's lay within 9 cm⁻¹ of it."}, "notes": ["The values leave out spin–orbit coupling.", "The remaining notes are on the crystal's structure and ground state.", "r²SCAN puts Cu's and Ag's filled d levels too high, so such a compound's gap is typically 1 to 2 eV too narrow, and can close.", "With spin–orbit coupling a gap in r²SCAN is usually too narrow, so it needn't be nearer the real one than the gap without."], "caution": "Some of these results are doubtful; see the notes after them.", "values": {"mean_linear_expansion_at_300_K_1e-6_per_K": null}, "structure": {"cell": {"a": 9.72}, "sites": [["Ag", "8a", 0, 0, 0], ["Sb", "8b", 0.25, 0.25, 0.25], ["F", "48e", 0.1039, 0.1361, 0.3118]], "relaxed_in": "r²SCAN", "starting_structure": "a measured one from the Crystallography Open Database"}, "ground_state": {"method": "r²SCAN", "program": "our DFT code", "energy_above_hull_meV_per_atom": 0, "magnetic_order": "none"}, "notes_on_the_results": {"notes": ["No expansion was calculated, since the quasi-harmonic approximation needs every phonon to be real.", "There are imaginary modes at 1 of the 3 wavevectors that were calculated. The lowest calculated mode is 17i cm⁻¹ at Γ. It has 64% of its kinetic energy on Ag, 18% on Sb and 18% on F. Ag moves furthest. So the crystal would probably distort at 0 K, unless zero-point motion prevents it. Heat can make such a structure stable, which harmonic phonons can't show.", "The remaining notes are on the crystal's structure and ground state.", "Learned potentials relaxed some other structures of this formula and put them higher, and DFT didn't calculate them, so one may still be lower.", "The ground state's band edges weren't searched for again with spin–orbit coupling, so its gap with that may be too wide."]}, "run_times": {"this_property": ["Our DFT code, r²SCAN single point (32 atoms, 4×4×4 k-mesh): 17 s on 4 vCPUs (AMD EPYC).", "Our DFT code, r²SCAN single point, 40 runs: from 26 s (32 atoms, 4×4×4 k-mesh) to 80 s (64 atoms, 32 k-points) on 16 vCPUs (AMD EPYC), summing to 33 min.", "Our DFT code, r²SCAN DFPT permittivity and Born charges with their ground state (32 atoms, 32 k-points, further k-points of its own for the field's response): 36 s on 16 vCPUs (AMD EPYC).", "phonopy, phonon spectrum and thermal properties from given force constants (32 atoms): 9 s on 4 vCPUs (Intel Xeon).", "phonopy, phonon density of states from given force constants (32 atoms): 2 s on 4 vCPUs (Intel Xeon).", "Together these used 9.0 vCPU-hours."]}}